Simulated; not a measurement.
{"property": "binding of a point defect to a dislocation", "host": "InP", "host_structure": "zinc-blende", "dislocation": "perfect 60° dislocation", "burgers_vector": "1/2⟨110⟩, 4.18 Å long", "line": "⟨110⟩", "glide_plane": "{111}", "core": "In core", "form": "glide set, with a 5/7 ring and a single period (rings as seen along the line)", "defect": "Sb in place of P", "series": ["Substitutes for P, and its vacancy, at the perfect 60° dislocation (In core) in InP, by defect", "Sb in place of P at the dislocations of InP, by dislocation"], "definition": "The defect's energy in the perfect crystal less that at its best place found at the core, each over the same cell without it, so that a positive value means attraction. The defect is defined by the atoms added and removed, and may take any shape. The main value has the Fermi level at the middle of each method's own gap, and on each side the charge that HSE06 makes stable there, among those found. The cores' own bands keep their filling.", "cell": "A periodic cell of 576 atoms, 16.7 Å long along the line, has two straight dislocations of opposite sign. Each lies 20 Å from the nearest other, and the cell was strained to cancel its mean stress, except along the line. They were begun undissociated, and the cell is too small for widely split partials. The two cores are chemically unlike, and can carry opposite charges, which shifts each one's electrostatic potential. One dislocation takes the defect.", "method": "Plane-wave PAW DFT in our DFT code, at 0 K, with no vibrations or spin–orbit coupling. Every run has a cutoff of 330 eV (the middle of its fade, and below the program's default for many elements) and Gaussian smearing of 0.01 eV. r²SCAN relaxed the structures, at its own lattice. The values in HSE06 and a dielectric-dependent r²SCAN hybrid (10.3% exact exchange, which is 1/ε∞ in r²SCAN) are single points on those. Each supercell's energy follows our DFT code's search for lower electronic states, magnetic ones included. The reference is a perfect supercell of 576 atoms with the same length along the line. Forces are under 0.02 eV/Å, at the k-point (¼, ¼, ¼). Charged cells have Kumagai and Oba's correction, with r²SCAN's static permittivity (a mean of 12.7), and the two cells are aligned by the potential at the atoms farthest from the cores. A charge counts only where our own test finds its carriers bound to the defect, and not spread through the cell or along a core. A carrier that only a hybrid's own relaxation would trap is missed.", "search": "At the core the learned potential PET-MAD made 57 relaxations, from unlike sites and from random leaps. At each charge of the main search another learned potential relaxed 37 starts. DFT relaxed 21 structures: the lowest of those and some sites picked for their strain or bonding, and at other charges its own lowest and some with a bond opened. The perfect crystal was searched likewise, with 3 in DFT.", "known_errors": "This kind of calculation missed its small check against measurements. In Si, r²SCAN binds neutral O 44% and neutral B 90% more strongly than measured, and neutral Au 53% more weakly, though measurements average over sites. A weaker check of sites, mostly against images of nitride alloys, passed with 9 of 10: in eight cases in GaN, AlN and diamond (four from one experiment) r²SCAN puts the solute on the observed side of the core, as its size alone would, and in GaN it picks the dislocation that gathers more Al, but not the one that gathers more Mg. Binding energies in other hosts, and the charge levels, are unchecked. In 15 repeats, a cell with 1.8 times the atoms changed r²SCAN's binding by 0.025 eV (3%) on average, and by up to 0.08 eV (20%) for a charged dopant in GaAs. In 5, a longer line changed it by 0.016 eV (1%) on average. In 29 random cases, two searches from different seeds, one twice as wide and neither with exchanges of atoms, gave main values within 0.05 eV in 25. For a vacancy and an interstitial in SiC they differed by 0.6 and 0.7 eV (19 and 66%). In 6 cases the energy at some charge differed by over 0.1 eV, so the other charges and the levels are less sure. On 67 bindings in 14 semiconductors, r²SCAN in VASP differed by 0.024 eV (2%) on average, and at most by 0.18 eV (43%), for Cu in InP. That leaves out five in which VASP ended in another spin state, and those in which it gave no value. In 58 tests of r²SCAN, PBEsol and RPBE on small cells, these settings gave forces within 0.5% of those at 600 eV with the default cores.", "charge": {"at_the_core": 0, "in_the_perfect_crystal": 0}, "binding_energy_eV": {"r²SCAN": 0.75, "HSE06": 0.76, "dielectric-dependent r²SCAN hybrid": 0.77}, "agreement": "All find attraction. They span 0.02 eV, or 3% of their mean size.", "by_charge": {"+2": {"r²SCAN at the core": "leaves holes in a band", "r²SCAN in the perfect crystal": "leaves holes in a band"}, "0": {"r²SCAN at the core": "4 In at 2.79–2.91 Å, 0.0 μB", "r²SCAN in the perfect crystal": "4 In at 2.75 Å, 0.0 μB", "binding_eV": {"r²SCAN": 0.75, "HSE06": 0.76}}, "−1": {"r²SCAN at the core": "4 In at 2.79–2.92 Å, 1.0 μB, but not stable while the clean core is neutral, so the core itself may hold these carriers", "r²SCAN in the perfect crystal": "not calculated"}, "−2": {"r²SCAN at the core": "4 In at 2.79–2.93 Å, 0.0 μB, but not stable while the clean core is neutral, so the core itself may hold these carriers", "r²SCAN in the perfect crystal": "leaves electrons in a band"}}, "charge_levels": {"about": "Transitions between the charges that count, in eV above the perfect crystal's valence edge, so with no shallow, hydrogen-like ones. HSE06 has only the charges that r²SCAN makes stable, or nearly so, in or near its gap, at the core or in the crystal. The core's are given only within the window in which the clean core stays neutral, as judged by the clean array's bands and by opening or forming a bond to trap two carriers, with like trials of one.", "r²SCAN": {"crystal's_gap": 1.03, "in_the_perfect_crystal": "none found", "window": [0.22, 0.89], "at_the_core": "none found", "binding_eV_with_the_Fermi_level_at_the_window's_ends": [0.75, 0.75]}, "HSE06": {"crystal's_gap": 1.36, "in_the_perfect_crystal": "none found", "window": [0.24, 1.2], "at_the_core": "none found", "binding_eV_with_the_Fermi_level_at_the_window's_ends": [0.76, 0.76]}}, "by_place": {"about": "r²SCAN's binding at each unlike place that it relaxed, with the charge 0 there and in the perfect crystal.", "columns": ["x from the core's middle (Å)", "y", "the clean site's volume (% over the crystal's)", "nearest atoms", "binding (eV)"], "rows": [[0.2, -3.2, 14.2, "4 In at 2.79–2.91 Å", 0.75], [-3.8, -3.6, 3.0, "4 In at 2.78–2.83 Å", 0.32], [3.9, -3.6, 2.5, "4 In at 2.76–2.84 Å", 0.27], [-2.2, -0.2, 0.7, "4 In at 2.70–2.83 Å", 0.06], [-10.0, 10.0, -0.1, "4 In at 2.75–2.76 Å", 0.0, "between the dislocations"], [-0.4, 3.1, -4.7, "4 In at 2.74–2.82 Å", -0.17]]}, "structures_in_r²SCAN": {"about": "Of the main states. Atoms are given in Å from the guest, with z along the line, and at the core y normal to {111}. The crystal's nearest neighbours are 2.56 Å apart. A Löwdin charge depends on its basis, and suits only a comparison of the two places.", "clean_core": {"period_ang": 4.18, "in_8.35_ang_of_line": {"rings_of_3_4_5_or_7_atoms": {"5": 2, "7": 6}, "atoms_without_their_four_usual_neighbours": {"In bonded to 1 In and 2 P": 2, "In bonded to 1 In and 3 P": 2}}, "shortest_and_longest_bonds_ang": {"In–P": [2.48, 2.73], "In–In": [2.75, 2.75]}, "least_and_greatest_bond_angle_deg": [92, 144]}, "at_the_core": {"ang_from_the_core's_middle": 3.3, "side": "away from the extra half-plane (stretched)", "clean_site's_Voronoi_volume_percent_over_the_crystal's": 14.2, "clean_site's_neighbours": {"In": 4}, "electron's_potential_energy_at_the_clean_site_over_the_far_atoms'_eV": -0.45, "nearest_atoms": "4 In at 2.79–2.91 Å", "ang_off_its_site": 0.09, "host_atoms_that_moved_over_0.3_bonds": 0, "Lowdin_charge_e": -0.04, "moment_added_to_the_cell_muB": 0.0, "atoms": ["Sb 0.00 0.00 0.00", "In -1.60 0.66 2.19", "In -0.10 -2.86 0.13", "In -1.61 0.67 -2.28", "In 2.81 0.67 0.36", "P -0.06 -0.06 -4.20", "P 3.84 -0.31 -1.76", "P -0.06 -0.06 4.24", "P -2.34 3.13 1.69", "P 1.12 -3.70 -1.96", "P 1.12 -3.70 2.27", "P -4.00 -0.30 2.02", "P -2.55 -3.72 0.07", "P 3.83 -0.31 2.48", "P -4.00 -0.30 -2.20"]}, "in_the_perfect_crystal": {"nearest_atoms": "4 In at 2.75 Å", "ang_off_its_site": 0.0, "host_atoms_that_moved_over_0.3_bonds": 0, "Lowdin_charge_e": -0.02, "moment_added_to_the_cell_muB": 0.0, "relaxation_volume_from_the_cell's_pressure_ang3": 16.2, "atoms": ["Sb 0.00 0.00 0.00", "In -1.30 0.92 2.24", "In -1.30 0.92 -2.24", "In 0.00 -2.75 0.00", "In 2.60 0.92 0.00", "P 0.00 0.00 4.23", "P 0.00 0.00 -4.23", "P 3.67 0.00 2.12", "P 3.67 0.00 -2.12", "P 1.22 -3.46 2.12", "P 1.22 -3.46 -2.12", "P 2.44 3.46 0.00", "P -2.45 -3.46 0.00", "P -1.23 3.46 2.12", "P -1.23 3.46 -2.12", "P -3.68 0.00 -2.12", "P -3.68 0.00 2.12"]}}, "run_times": ["r²SCAN relaxation of the host alone in the dipole's cell, with a search for lower electronic states, in our DFT code (576 atoms): 53 s on one H200.", "a search of a defect's sites and shapes, with the learned potential PET-MAD, 2 runs (576 atoms): 169 to 311 s each on 16 vCPUs (AMD EPYC, AMD EPYC 9755).", "r²SCAN relaxation of the defect in the dipole's cell, with a search for lower electronic states, in our DFT code, 21 runs (576 atoms): 48 to 524 s each on one H100.", "relaxations with a learned potential, and not DFT, 7 runs (576 atoms): 2 to 10 s each on one shared H100.", "r²SCAN relaxation of the host after the guest has left, in the dipole's cell, with a search for lower electronic states, in our DFT code, 4 runs (576 atoms): 57 to 63 s each on one H100.", "HSE06 single point of the defect in the dipole's cell, with a search for lower electronic states, in our DFT code, 3 runs (576 atoms): 121 to 125 s each on one H100.", "HSE06 single point of the host alone in the dipole's cell, with a search for lower electronic states, in our DFT code (576 atoms): 116 s on one H100.", "r²SCAN relaxation of carriers that the clean core traps, in the dipole's cell, with a search for lower electronic states, in our DFT code, 6 runs (576 atoms): 145 to 476 s each on one H100.", "HSE06 single point of carriers that the clean core traps, in the dipole's cell, with a search for lower electronic states, in our DFT code, 3 runs (576 atoms): 125 to 128 s each on one H100.", "dielectric-dependent r²SCAN hybrid single point of the defect in the dipole's cell, with a search for lower electronic states, in our DFT code (576 atoms): 157 s on one H100.", "dielectric-dependent r²SCAN hybrid single point of the host alone in the dipole's cell, with a search for lower electronic states, in our DFT code (576 atoms): 153 s on one H100.", "r²SCAN relaxation of the host alone in the perfect supercell, with a search for lower electronic states, in our DFT code (576 atoms): 46 s on one H100.", "r²SCAN relaxation of the defect in the perfect supercell, with a search for lower electronic states, in our DFT code, 3 runs (576 atoms): 48 to 70 s each on one H100.", "HSE06 single point of the defect in the perfect supercell, with a search for lower electronic states, in our DFT code (576 atoms): 122 s on one H100.", "HSE06 single point of the host alone in the perfect supercell, with a search for lower electronic states, in our DFT code (576 atoms): 111 s on one H200.", "dielectric-dependent r²SCAN hybrid single point of the defect in the perfect supercell, with a search for lower electronic states, in our DFT code (576 atoms): 166 s on one H100.", "dielectric-dependent r²SCAN hybrid single point of the host alone in the perfect supercell, with a search for lower electronic states, in our DFT code (576 atoms): 148 s on one H200."]}